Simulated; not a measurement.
{"formula": "Ag3VSe4", "space_group": "P-43m", "property": "spontaneous polarisation and its reversal", "method": {"name": "the symmetry of the structure as r²SCAN+rVV10 relaxed it, within 0.03 Å", "program": "dft", "known_error": "A shallow polar well can be lost in this method, as that of SbSI, a real ferroelectric, was in our tests."}, "notes": ["The remaining notes are on the crystal's structure and ground state.", "r²SCAN+rVV10 puts Cu's and Ag's filled d levels too high, so such a compound's gap is typically 0.6 to 1.1 eV too narrow, and can close."], "values": {"spontaneous_polarisation_μC_per_cm2": 0}, "structure": {"cell": {"a": 6.086}, "sites": [["Ag", "3c", 0, 0.5, 0.5], ["V", "1b", 0.5, 0.5, 0.5], ["Se", "4e", 0.2734, 0.2734, 0.2734]], "relaxed_in": "r²SCAN+rVV10", "starting_structure": "a calculated one, made by putting other elements into a structure from the Materials Project or the Crystallography Open Database and relaxing it with the learned potential PET-OMat"}, "ground_state": {"method": "r²SCAN+rVV10", "program": "dft", "energy_above_hull_meV_per_atom": 66, "magnetic_order": "none"}, "notes_on_the_results": {"notes": ["The polar starting structure relaxes into one that isn't polar, and so has nothing to reverse.", "The remaining notes are on the crystal's structure and ground state.", "The crystal's relaxation began in space group Cmm2 with 8 atoms in the primitive cell, and ended within 0.03 Å of the higher symmetry of space group P-43m."]}}